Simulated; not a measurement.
{"formula": "BiNiSc2O6", "space_group": "R3", "property": "relaxed structure and formation energy", "method": {"name": "r²SCAN+U (U = 2.4 eV on Ni)", "program": "dft", "known_error": "On oxides and halides with a U in our tests, it missed measured formation enthalpies by 0.03 eV per atom and volumes by 1% on average. Its competing phases and elements may have used any of our builds. Put on one zero, their energies agreed within 0.13 meV per atom in nine of ten, but about one magnetic run in fifty ended in another state."}, "notes": ["A learned potential took the relaxation's first steps, and DFT finished it. No distortion of lower symmetry was looked for, except any that an order of spins or orbitals brings, so the crystal may be unstable against one.", "The values with spin–orbit coupling rest on a further run, with no atom moved and the spins started along c. All the others leave it out. In our tests on four compounds of Pb, formation energies lay 0.12 eV per atom below measured enthalpies on average without the coupling, and 0.03 below with it.", "The hull is built from a list of measured and predicted phases of these elements, in the same method. Most of those were relaxed by a learned potential and then loosely by DFT, which in a few left the potential's cell as it was.", "The energies of the metals with a U, and of O₂, F₂ and Cl₂, each have a shift that is fitted to measured formation enthalpies.", "A label such as Sc1 counts that element's sites, in the structure's order.", "Our list of phases has no other structure of this formula, so none was compared.", "Its gap is called direct or indirect in the zone of the magnetic cell, which is twice as large as the crystal's primitive cell and folds its bands.", "In our tests on oxides of divalent Mn or Ni, the gap in r²SCAN with a U was mostly too narrow, by up to 1.8 eV.", "r²SCAN+U can choose the wrong magnetic order, or give one to a crystal that really has none."], "caution": "Some of these results are doubtful; see the notes after them.", "structure": {"cell": {"a": 5.413, "c": 14.401}, "sites": [["Bi", "3a", 0, 0, 0], ["Ni", "3a", 0, 0, 0.4884], ["Sc", "3a", 0, 0, 0.2792], ["Sc", "3a", 0, 0, 0.7883], ["O", "9b", 0.0058, 0.6986, 0.886], ["O", "9b", 0.0279, 0.3, 0.389]], "relaxed_in": "r²SCAN+U (U = 2.4 eV on Ni)", "before_relaxation": {"source": "a calculated one from the Alexandria database", "space_group": "R3", "cell": {"a": 5.46, "c": 14.592}, "sites": [["Bi", "3a", 0, 0, 0], ["Ni", "3a", 0, 0, 0.4894], ["Sc", "3a", 0, 0, 0.2805], ["Sc", "3a", 0, 0, 0.7894], ["O", "9b", 0.0072, 0.6987, 0.8872], ["O", "9b", 0.0295, 0.301, 0.3903]]}}, "values": {"formation_energy_eV_per_atom": -2.466, "energy_above_hull_meV_per_atom": 114, "band_gap_eV": 0.42, "gap_is_direct": false, "least_direct_gap_eV": 0.51, "density_g_per_cm3": 6.18, "volume_Å3_per_atom": 12.18, "magnetic_order": "antiferromagnetic", "kind_of_order_is_decided_in_this_method": true, "net_moment_μB_per_formula_unit": 0.0, "formation_energy_with_spin_orbit_eV_per_atom": -2.419, "band_gap_with_spin_orbit_eV": 0.41, "dimensions_of_bonding": 3, "is_polar": true, "nearest_neighbours_Å": {"Sc–O": 2.06, "Ni–O": 2.11, "Bi–O": 2.2}, "neighbours": {"Bi": "6 O (3 at 2.20 and 3 at 2.33 Å) [BiO₆ octahedron, angles 76 to 108°]", "Ni": "6 O (3 at 2.11 and 3 at 2.12 Å) [NiO₆ octahedron, angles 79 to 102°]", "Sc1": "6 O (3 at 2.06 and 3 at 2.22 Å) [ScO₆ octahedron, angles 75 to 104°]", "Sc2": "6 O (3 at 2.07 and 3 at 2.17 Å) [ScO₆ octahedron, angles 82 to 101°]", "O1": "2 Sc at 2.06 and 2.17 Å, 1 Ni at 2.12 Å and 1 Bi at 2.33 Å", "O2": "2 Sc at 2.07 and 2.22 Å, 1 Ni at 2.11 Å and 1 Bi at 2.20 Å"}, "shortest_distances_of_other_pairs_Å": {"Ni–Sc": 3.01, "Bi–Sc": 3.05, "Bi–Ni": 3.84, "Sc–Sc": 3.86}, "lowest_mixture_of_other_formulas": [{"formula": "Sc2O3", "space_group": "Ia-3", "share_of_atoms": 0.5, "formation_energy_eV_per_atom": -3.946, "structure_is_from": "the Materials Project"}, {"formula": "Ni7O8", "space_group": "Fm-3m", "share_of_atoms": 0.214, "formation_energy_eV_per_atom": -1.166, "structure_is_from": "our own calculations"}, {"formula": "Bi4O7", "space_group": "P-1", "share_of_atoms": 0.157, "formation_energy_eV_per_atom": -1.291, "structure_is_from": "the Materials Project"}, {"formula": "BiO2", "space_group": "C2/c", "share_of_atoms": 0.129, "formation_energy_eV_per_atom": -1.199, "structure_is_from": "the Materials Project"}], "energy_above_that_mixture_meV_per_atom": 114}, "notes_on_the_results": {"notes": ["Through its 6 O, Bi shares a face with 1 Sc, edges with 3 Sc, and corners with 6 Ni and 3 Sc. Through its 6 O, Ni shares a face with 1 Sc, edges with 3 Sc, and corners with 6 Bi and 3 Sc. Through its 6 O, Sc1 shares a face with 1 Ni, edges with 3 Bi, and corners with 3 Ni and 6 Sc (Sc–O–Sc 132 to 139°). Through its 6 O, Sc2 shares a face with 1 Bi, edges with 3 Ni, and corners with 3 Bi and 6 Sc (Sc–O–Sc 132 to 139°).", "The formation energy is relative to rhombohedral Bi, Ni's fitted energy, hcp Sc (ferromagnetic in r²SCAN, unlike the real metal; the moments lower that metal by about 40 meV per Sc atom) and O₂'s fitted energy.", "Occupations of the d shells' natural orbitals, out of 1 for each spin, with U = 2.4 eV on Ni: Ni, majority 1.00 × 3, 0.99 × 2 and minority 0.99 × 3, 0.14 × 2.", "The electrons with a U may settle in several states, and this is the lowest that a search found in this cell.", "Spin–orbit coupling changes the gap by at most a third, and on average narrows the direct gaps by under a third of the least one, so the bands are taken not to be inverted by it."]}, "run_times": {"relaxation_and_ground_state": ["The learned potential PET-OMat, first guess at the structure, which DFT may not use (10 atoms): 10 s on 4 vCPUs (AMD EPYC).", "r²SCAN+U single point, 2 runs (10 atoms, 98 k-points, spin-polarised): 13 to 19 s each on 4 vCPUs (AMD EPYC).", "r²SCAN+U search for the lowest filling of the orbitals, 2 runs (spin-polarised, light settings): 13 s (20 atoms, 16 k-points) and 20 s (10 atoms, 25 k-points) on 4 vCPUs (AMD EPYC).", "r²SCAN+U relaxation, 2 runs (spin-polarised, 5 steps): 17 s (20 atoms, 81 k-points) and 19 s (10 atoms, 7×7×7 k-mesh) on 16 vCPUs (AMD EPYC).", "r²SCAN+U single point, 4 runs (light settings): from 10 s (10 atoms, 6×6×6 k-mesh) to 18 s (10 atoms, 6×6×6 k-mesh, spin-polarised) on 4 vCPUs, summing to 53 s.", "r²SCAN+U single point, 8 runs (spin-polarised): from 12 s (20 atoms, 108 k-points, light settings) to 2.2 min (40 atoms, 128 k-points, light settings) on 16 vCPUs (AMD EPYC), summing to 5.0 min.", "r²SCAN+U single point with band energies, 3 runs (20 atoms, spin-polarised): from 12 s (50 k-points, bands at 10 k-points) to 46 s (400 k-points, bands at 98 k-points) on 16 vCPUs (AMD EPYC), summing to 94 s.", "r²SCAN+U+SOC single point with band energies, 2 runs (20 atoms, 50 k-points): 23 s (with a search for the band edges over many further k-points) and 31 s (bands at 10 k-points) on 16 vCPUs (AMD EPYC).", "Together these used 2.3 vCPU-hours."]}}